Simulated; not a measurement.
{"formula": "Gd(SO4)Cl", "space_group": "P2_1/c", "property": "magnetic ordering temperature, exchange couplings and magnons", "method": {"name": "r²SCAN fit to collinear orders' energies, with a classical Monte Carlo", "program": "The DFT code and UppASD 6.0.2", "known_error": "Our tests had too few crystals with such spins to give its error."}, "notes": ["These values belong to the calculated collinear order, which may well not be the real one, and another order would have others.", "The couplings are from the energies of collinear orders, with the relaxed crystal held. 14 runs were made, in cells of up to 56 atoms. The k-meshes have 12 to 24 points.", "The magnons are from linear spin-wave theory without anisotropy.", "The Curie–Weiss temperature is much rougher than an ordering temperature, and can have the wrong sign where couplings compete.", "A coupling's neighbours are the number of such pairs that an atom of its first site has, on average.", "With the same couplings, quantum spins S would have mean-field and Curie–Weiss temperatures (S + 1)/S times as large as these classical ones.", "The model leaves out the spins' dipolar energy, which matters where they order at a few kelvin.", "The remaining notes are on the crystal's structure and ground state.", "The gap in r²SCAN is typically 20 to 30% too narrow, by our tests.", "r²SCAN can choose the wrong magnetic order, or give one to a crystal that really has none."], "caution": "The crystal's structure or ground state is in some doubt; see the notes after the results.", "values": {"neel_temperature_K": 0.9, "mean_field_temperature_K": 1.4, "curie_weiss_temperature_K": -0.7, "model_keeps_the_order": true, "magnon_bandwidth_meV": 0.14, "fastest_magnon_speed_km_per_s": 0.039, "slowest_magnon_speed_km_per_s": 0.02, "mean_spins_with_what_they_induce_μB": {"Gd": 7.0}, "chief_couplings": [{"pair": "Gd–Gd", "distance_Å": 3.96, "neighbours": 2, "spins": "opposed", "J_meV": -0.02}, {"pair": "Gd–Gd", "distance_Å": 4.67, "neighbours": 1, "spins": "parallel", "J_meV": 0.11}, {"pair": "Gd–Gd", "distance_Å": 5.69, "neighbours": 2, "spins": "opposed", "J_meV": -0.01}, {"pair": "Gd–Gd", "distance_Å": 5.84, "neighbours": 2, "spins": "opposed", "J_meV": -0.02}, {"pair": "Gd–Gd", "distance_Å": 5.86, "neighbours": 2, "spins": "opposed", "J_meV": -0.08}, {"pair": "Gd–Gd", "distance_Å": 6.19, "neighbours": 1, "spins": "parallel", "J_meV": -0.02}]}, "structure": {"cell": {"a": 9.469, "b": 6.579, "c": 6.811, "beta": 104.99}, "sites": [["Gd", "4e", 0.2363, 0.0967, 0.1737], ["S", "4e", 0.3571, 0.5597, 0.2089], ["Cl", "4e", 0.0302, 0.1367, 0.8058], ["O", "4e", 0.2796, 0.0721, 0.5323], ["O", "4e", 0.281, 0.7458, 0.6961], ["O", "4e", 0.3462, 0.0579, 0.889], ["O", "4e", 0.4919, 0.0896, 0.2972]], "relaxed_in": "r²SCAN", "starting_structure": "a calculated one from the Materials Project"}, "ground_state": {"method": "r²SCAN", "program": "dft", "energy_above_hull_meV_per_atom": 0, "magnetic_order": "antiferromagnetic", "kind_of_order_is_decided_in_this_method": false}, "notes_on_the_results": {"notes": ["They are fitted to E = −Σ J e·e over pairs of unit vectors, so a positive J favours parallel spins. There are 7 couplings, out to 6.2 Å, which take in those of longer bonds. Of the couplings, 1 is too small to tell from none, and taken as none. The fit misses the energies by 0.00 meV per spin, where those energies span 0.31 meV per spin.", "All of one atom's couplings add up to: Gd +0.37 meV. In such a sum each counts as positive where it favours this order. In the model, parallel spins lie 0.28 meV per spin above this order, with the structure held.", "In the model this order is stable against every small turn, so no spiral, canting or other order lies lower.", "The remaining notes are on the crystal's structure and ground state.", "The magnetic order is undecided, since the lowest states are too close to rank with confidence.", "The gap depends on the order: in r²SCAN and on the same k-points, another state, with a net moment of 3.5 μB per formula unit, has a gap that is 0.05 eV narrower."]}, "run_times": {"this_property": ["r²SCAN single point, 14 runs (spin-polarised): from 10 s (28 atoms, 24 k-points) to 35 s (56 atoms, 12 k-points) on 16 vCPUs (AMD EPYC), summing to 4.7 min.", "UppASD, classical Heisenberg Monte Carlo temperature scan with the model's ground state and spin waves (4 spins and 20 couplings per cell, supercells of some thousands of spins): 22 s on 16 vCPUs (AMD EPYC).", "Together these used 81 vCPU-minutes."]}}